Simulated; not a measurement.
{"material": "amorphous Nb₀.₉Dy₀.₁O₁.₇₅N₀.₄₄ on 4H-SiC", "family": "amorphous insulators on GaN and silicon carbide", "design": {"channel": "4H-SiC", "host": "Nb", "guest": "Dy", "share": 0.1, "nitrogen": 0.2}, "what": "one periodic stack of amorphous Nb₀.₉Dy₀.₁O₁.₇₅N₀.₄₄ and 4H-SiC(0001), with two interfaces", "formula": "Dy3Nb27C120H24N16O60Si120", "method": "Quenched from the melt with the learned potential PET-MAD, and partly relaxed in r²SCAN (our DFT code) with the channel's inner planes held. The barriers use this stack's line-up, HSE06 edges for the channel, and dielectric-dependent PBE0 edges for the vibrating glass. The channel is two mirrored halves, whose backs are capped with hydrogen and face each other across a gap.", "check_against_measurements": {"summary": "Barriers for holes were compared with 18 photoemission values from three groups, mostly of simple oxides on GaN. A change of insulator within one group's values was 0.63 eV off, against 1.03 eV for predicting no change, but among the metal oxides alone it was hardly better than predicting no change. Barriers for electrons failed the same check (1.6 eV off, no better than no change), and oxynitrides, the interface's own dipole and the other properties are unchecked.", "properties": {"barrier for holes": {"bar": "missed, with an error in a change of 0.63 eV, where 0.5 was allowed and predicting no change gives 1.03", "least_change_taken_as_resolved": "0.65 eV"}}, "failed": {"barrier for electrons": "an error in a change of 1.63 eV, against a bar of 0.50 and 1.60 for predicting no change"}}, "known_limit": "Against 12 measured cases on GaN and SiC, ten of this method's conduction edges were within about 0.8 eV, as often high as low. MgO's was about 3 eV too low, and that of an oxide of Al and Ti 1.5 eV too high. So a change in the barrier for electrons between insulators was no better than predicting none. Where our DFT code holds a lanthanide's 4f shell in the core, it uses pslibrary's PAW files with an added f projector. That projector was set by agreement with VASP, so a repeat in VASP isn't wholly independent.", "caveats": ["The learned potential treated Dy as Y. DFT has Dy with its 4f shell in the core, so the edges leave out any 4f levels.", "By our own rule, a cell is partly crystallised if its cations' strongest Bragg peak is over half a perfect crystal's. Glassy ones have 0.15 to 0.4 of it, and some lie between.", "The hybrid's gaps of these glasses can miss those of real films by about 2 eV either way. Silica's is 9.9 eV against a measured 8.9 (Afanas'ev and Stesmans, 2000), and MgO's barriers on GaN are 2.3 eV for holes and 0.1 for electrons, against a measured 1.2 and 2.8 (Supardan and colleagues, 2019)."], "quench_ps": 13.8, "partly_crystallised": false, "strongest_bragg_peak_of_the_cations": 0.352, "barriers_ev": {"electrons": -0.603, "holes": 1.249}, "r2scan_gap_at_one_k_point_ev": 1.393, "largest_force_left_ev_angstrom": 0.258, "structure_from_learned_potential": {"lattice_angstrom": [[9.228, 5.328, 0.0], [-9.228, 5.328, 0.0], [0.0, 0.0, 48.595]], "sites_fractional": [["Si", 0.0015, 0.5023, 0.5642], ["Si", 0.1684, 0.8371, 0.5636], ["Si", 0.9977, 1.0, 0.5644], ["Si", 0.1678, 0.335, 0.5632], ["Si", 0.3372, 0.6732, 0.5643], ["Si", 0.3321, 0.1665, 0.5647], ["Si", 0.5, 0.5013, 0.5646], ["Si", 0.6659, 0.8378, 0.5644], ["Si", 0.5023, 0.004, 0.5619], ["Si", 0.6682, 0.3356, 0.5645], ["Si", 0.834, 0.666, 0.5657], ["Si", 0.8391, 0.1707, 0.5651], ["C", 0.1688, 0.67, 0.5516], ["C", 0.334, 0.003, 0.5505], ["C", 0.1656, 0.1659, 0.5512], ["C", 0.3353, 0.5042, 0.5514], ["C", 0.5015, 0.836, 0.5501], ["C", 0.5001, 0.3341, 0.5517], ["C", 0.6678, 0.6691, 0.5527], ["C", 0.8334, 0.002, 0.5513], ["C", 0.6718, 0.1713, 0.5516], ["C", 0.8338, 0.5017, 0.5512], ["C", 0.9989, 0.8334, 0.5519], ["C", 0.0017, 0.3357, 0.5509], ["Si", 0.1671, 0.6672, 0.5124], ["Si", 0.3331, 0.0006, 0.5119], ["Si", 0.1662, 0.1662, 0.5123], ["Si", 0.3338, 0.501, 0.5123], ["Si", 0.5002, 0.8334, 0.5118], ["Si", 0.4999, 0.3334, 0.5125], ["Si", 0.6669, 0.667, 0.5128], ["Si", 0.8333, 0.0006, 0.5124], ["Si", 0.6682, 0.168, 0.5124], ["Si", 0.8332, 0.5003, 0.5124], ["Si", 0.9994, 0.833, 0.5125], ["Si", 0.9999, 0.3334, 0.5122], ["C", 0.1667, 0.5, 0.4993], ["C", 0.3333, 0.8333, 0.4993], ["C", 0.1667, 1.0, 0.4993], ["C", 0.3333, 0.3333, 0.4993], ["C", 0.5, 0.6667, 0.4993], ["C", 0.5, 0.1667, 0.4993], ["C", 0.6667, 0.5, 0.4993], ["C", 0.8333, 0.8333, 0.4993], ["C", 0.6667, 1.0, 0.4993], ["C", 0.8333, 0.3333, 0.4993], ["C", 0.0, 0.6667, 0.4993], ["C", 0.0, 0.1667, 0.4993], ["Si", 0.1667, 0.5, 0.4603], ["Si", 0.3333, 0.8333, 0.4603], ["Si", 0.1667, 1.0, 0.4603], ["Si", 0.3333, 0.3333, 0.4603], ["Si", 0.5, 0.6667, 0.4603], ["Si", 0.5, 0.1667, 0.4603], ["Si", 0.6667, 0.5, 0.4603], ["Si", 0.8333, 0.8333, 0.4603], ["Si", 0.6667, 1.0, 0.4603], ["Si", 0.8333, 0.3333, 0.4603], ["Si", 0.0, 0.6667, 0.4603], ["Si", 0.0, 0.1667, 0.4603], ["C", 0.1667, 0.6667, 0.4473], ["C", 0.3333, 0.0, 0.4473], ["C", 0.1667, 0.1667, 0.4473], ["C", 0.3333, 0.5, 0.4473], ["C", 0.5, 0.8333, 0.4473], ["C", 0.5, 0.3333, 0.4473], ["C", 0.6667, 0.6667, 0.4473], ["C", 0.8333, 0.0, 0.4473], ["C", 0.6667, 0.1667, 0.4473], ["C", 0.8333, 0.5, 0.4473], ["C", 0.0, 0.8333, 0.4473], ["C", 0.0, 0.3333, 0.4473], ["Si", 0.1667, 0.6667, 0.4085], ["Si", 0.3333, 0.0, 0.4085], ["Si", 0.1667, 0.1667, 0.4085], ["Si", 0.3333, 0.5, 0.4085], ["Si", 0.5, 0.8333, 0.4085], ["Si", 0.5, 0.3333, 0.4085], ["Si", 0.6667, 0.6667, 0.4085], ["Si", 0.8333, 0.0, 0.4085], ["Si", 0.6667, 0.1667, 0.4085], ["Si", 0.8333, 0.5, 0.4085], ["Si", 0.0, 0.8333, 0.4085], ["Si", 0.0, 0.3333, 0.4085], ["C", 1.0, 0.5, 0.3957], ["C", 0.1667, 0.8333, 0.3957], ["C", 0.0, 0.0, 0.3957], ["C", 0.1667, 0.3333, 0.3957], ["C", 0.3333, 0.6667, 0.3957], ["C", 0.3333, 0.1667, 0.3957], ["C", 0.5, 0.5, 0.3957], ["C", 0.6667, 0.8333, 0.3957], ["C", 0.5, 1.0, 0.3957], ["C", 0.6667, 0.3333, 0.3957], ["C", 0.8333, 0.6667, 0.3957], ["C", 0.8333, 0.1667, 0.3957], ["Si", 1.0, 0.5, 0.3567], ["Si", 0.1667, 0.8333, 0.3567], ["Si", 0.0, 0.0, 0.3567], ["Si", 0.1667, 0.3333, 0.3567], ["Si", 0.3333, 0.6667, 0.3567], ["Si", 0.3333, 0.1667, 0.3567], ["Si", 0.5, 0.5, 0.3567], ["Si", 0.6667, 0.8333, 0.3567], ["Si", 0.5, 1.0, 0.3567], ["Si", 0.6667, 0.3333, 0.3567], ["Si", 0.8333, 0.6667, 0.3567], ["Si", 0.8333, 0.1667, 0.3567], ["C", 0.1667, 0.6667, 0.3437], ["C", 0.3333, 0.0, 0.3437], ["C", 0.1667, 0.1667, 0.3437], ["C", 0.3333, 0.5, 0.3437], ["C", 0.5, 0.8333, 0.3437], ["C", 0.5, 0.3333, 0.3437], ["C", 0.6667, 0.6667, 0.3437], ["C", 0.8333, 0.0, 0.3437], ["C", 0.6667, 0.1667, 0.3437], ["C", 0.8333, 0.5, 0.3437], ["C", 0.0, 0.8333, 0.3437], ["C", 0.0, 0.3333, 0.3437], ["H", 0.1667, 0.6667, 0.3217], ["H", 0.3333, 0.0, 0.3217], ["H", 0.1667, 0.1667, 0.3217], ["H", 0.3333, 0.5, 0.3217], ["H", 0.5, 0.8333, 0.3217], ["H", 0.5, 0.3333, 0.3217], ["H", 0.6667, 0.6667, 0.3217], ["H", 0.8333, 0.0, 0.3217], ["H", 0.6667, 0.1667, 0.3217], ["H", 0.8333, 0.5, 0.3217], ["H", 0.0, 0.8333, 0.3217], ["H", 0.0, 0.3333, 0.3217], ["Si", 0.0004, 0.5045, 0.0008], ["Si", 0.1649, 0.8379, 0.9998], ["Si", 0.0025, 0.0046, 0.9998], ["Si", 0.1661, 0.3349, 0.0008], ["Si", 0.3337, 0.6701, 0.0004], ["Si", 0.3336, 0.172, 0.9996], ["Si", 0.5029, 0.5035, 0.0001], ["Si", 0.6644, 0.8335, 0.9995], ["Si", 0.5034, 0.0068, 0.9999], ["Si", 0.6658, 0.3364, 0.0005], ["Si", 0.8335, 0.6747, 0.9994], ["Si", 0.832, 0.1717, 0.0004], ["C", 0.1674, 0.6711, 0.0127], ["C", 0.334, 0.0035, 0.0122], ["C", 0.167, 0.1694, 0.0135], ["C", 0.3343, 0.5031, 0.0125], ["C", 0.5, 0.8374, 0.0124], ["C", 0.5001, 0.3363, 0.0132], ["C", 0.6667, 0.6698, 0.0134], ["C", 0.8329, 0.0027, 0.0117], ["C", 0.6669, 0.171, 0.0138], ["C", 0.8331, 0.5051, 0.0122], ["C", 0.0, 0.8373, 0.0132], ["C", 0.0002, 0.3372, 0.013], ["Si", 0.1668, 0.6676, 0.0518], ["Si", 0.3334, 0.0007, 0.0514], ["Si", 0.1668, 0.1668, 0.0519], ["Si", 0.3337, 0.5005, 0.0517], ["Si", 0.5001, 0.8341, 0.0516], ["Si", 0.4999, 0.3337, 0.0519], ["Si", 0.6669, 0.6672, 0.0518], ["Si", 0.8332, 0.0002, 0.0513], ["Si", 0.6664, 0.1673, 0.0521], ["Si", 0.8331, 0.501, 0.0516], ["Si", 0.9999, 0.834, 0.0518], ["Si", 0.9999, 0.3338, 0.0519], ["C", 0.1667, 0.5, 0.0647], ["C", 0.3333, 0.8333, 0.0647], ["C", 0.1667, 1.0, 0.0647], ["C", 0.3333, 0.3333, 0.0647], ["C", 0.5, 0.6667, 0.0647], ["C", 0.5, 0.1667, 0.0647], ["C", 0.6667, 0.5, 0.0647], ["C", 0.8333, 0.8333, 0.0647], ["C", 0.6667, 1.0, 0.0647], ["C", 0.8333, 0.3333, 0.0647], ["C", 0.0, 0.6667, 0.0647], ["C", 0.0, 0.1667, 0.0647], ["Si", 0.1667, 0.5, 0.1036], ["Si", 0.3333, 0.8333, 0.1036], ["Si", 0.1667, 1.0, 0.1036], ["Si", 0.3333, 0.3333, 0.1036], ["Si", 0.5, 0.6667, 0.1036], ["Si", 0.5, 0.1667, 0.1036], ["Si", 0.6667, 0.5, 0.1036], ["Si", 0.8333, 0.8333, 0.1036], ["Si", 0.6667, 1.0, 0.1036], ["Si", 0.8333, 0.3333, 0.1036], ["Si", 0.0, 0.6667, 0.1036], ["Si", 0.0, 0.1667, 0.1036], ["C", 0.1667, 0.6667, 0.1166], ["C", 0.3333, 0.0, 0.1166], ["C", 0.1667, 0.1667, 0.1166], ["C", 0.3333, 0.5, 0.1166], ["C", 0.5, 0.8333, 0.1166], ["C", 0.5, 0.3333, 0.1166], ["C", 0.6667, 0.6667, 0.1166], ["C", 0.8333, 0.0, 0.1166], ["C", 0.6667, 0.1667, 0.1166], ["C", 0.8333, 0.5, 0.1166], ["C", 0.0, 0.8333, 0.1166], ["C", 0.0, 0.3333, 0.1166], ["Si", 0.1667, 0.6667, 0.1555], ["Si", 0.3333, 0.0, 0.1555], ["Si", 0.1667, 0.1667, 0.1555], ["Si", 0.3333, 0.5, 0.1555], ["Si", 0.5, 0.8333, 0.1555], ["Si", 0.5, 0.3333, 0.1555], ["Si", 0.6667, 0.6667, 0.1555], ["Si", 0.8333, 0.0, 0.1555], ["Si", 0.6667, 0.1667, 0.1555], ["Si", 0.8333, 0.5, 0.1555], ["Si", 0.0, 0.8333, 0.1555], ["Si", 0.0, 0.3333, 0.1555], ["C", 1.0, 0.5, 0.1683], ["C", 0.1667, 0.8333, 0.1683], ["C", 0.0, 0.0, 0.1683], ["C", 0.1667, 0.3333, 0.1683], ["C", 0.3333, 0.6667, 0.1683], ["C", 0.3333, 0.1667, 0.1683], ["C", 0.5, 0.5, 0.1683], ["C", 0.6667, 0.8333, 0.1683], ["C", 0.5, 1.0, 0.1683], ["C", 0.6667, 0.3333, 0.1683], ["C", 0.8333, 0.6667, 0.1683], ["C", 0.8333, 0.1667, 0.1683], ["Si", 1.0, 0.5, 0.2073], ["Si", 0.1667, 0.8333, 0.2073], ["Si", 0.0, 0.0, 0.2073], ["Si", 0.1667, 0.3333, 0.2073], ["Si", 0.3333, 0.6667, 0.2073], ["Si", 0.3333, 0.1667, 0.2073], ["Si", 0.5, 0.5, 0.2073], ["Si", 0.6667, 0.8333, 0.2073], ["Si", 0.5, 1.0, 0.2073], ["Si", 0.6667, 0.3333, 0.2073], ["Si", 0.8333, 0.6667, 0.2073], ["Si", 0.8333, 0.1667, 0.2073], ["C", 0.1667, 0.6667, 0.2202], ["C", 0.3333, 0.0, 0.2202], ["C", 0.1667, 0.1667, 0.2202], ["C", 0.3333, 0.5, 0.2202], ["C", 0.5, 0.8333, 0.2202], ["C", 0.5, 0.3333, 0.2202], ["C", 0.6667, 0.6667, 0.2202], ["C", 0.8333, 0.0, 0.2202], ["C", 0.6667, 0.1667, 0.2202], ["C", 0.8333, 0.5, 0.2202], ["C", 0.0, 0.8333, 0.2202], ["C", 0.0, 0.3333, 0.2202], ["H", 0.1667, 0.6667, 0.2423], ["H", 0.3333, 0.0, 0.2423], ["H", 0.1667, 0.1667, 0.2423], ["H", 0.3333, 0.5, 0.2423], ["H", 0.5, 0.8333, 0.2423], ["H", 0.5, 0.3333, 0.2423], ["H", 0.6667, 0.6667, 0.2423], ["H", 0.8333, 0.0, 0.2423], ["H", 0.6667, 0.1667, 0.2423], ["H", 0.8333, 0.5, 0.2423], ["H", 0.0, 0.8333, 0.2423], ["H", 0.0, 0.3333, 0.2423], ["O", 0.0198, 0.0133, 0.9661], ["O", 0.1521, 0.0144, 0.9218], ["Nb", 0.6835, 0.1805, 0.9391], ["O", 0.4006, 0.5077, 0.7581], ["N", 0.1914, 0.1928, 0.7547], ["O", 0.697, 0.5783, 0.7442], ["O", 0.5157, 0.0222, 0.9659], ["O", 0.004, 0.5108, 0.9669], ["Nb", 0.5054, 0.3427, 0.9379], ["O", 0.3722, 0.9363, 0.6408], ["O", 0.4702, 0.744, 0.6541], ["N", 0.525, 0.1908, 0.9214], ["N", 0.859, 0.1455, 0.867], ["Nb", 0.2473, 0.993, 0.6262], ["O", 0.3354, 0.3297, 0.9204], ["O", 0.6351, 0.484, 0.6515], ["O", 0.8027, 0.8626, 0.6527], ["O", 0.6912, 0.0367, 0.9174], ["N", 0.247, 0.4043, 0.6516], ["O", 0.0849, 0.8891, 0.6501], ["O", 0.3314, 0.6683, 0.9663], ["O", 0.8278, 0.3818, 0.7679], ["O", 0.6581, 0.3297, 0.9665], ["Nb", 0.0255, 0.0593, 0.7353], ["Nb", 0.3461, 0.6618, 0.9278], ["N", 0.6308, 0.7564, 0.7082], ["O", 0.1056, 0.8058, 0.7291], ["N", 0.7422, 0.367, 0.8289], ["O", 0.8509, 0.0597, 0.7394], ["N", 0.2203, 0.9599, 0.7877], ["Nb", 0.678, 0.694, 0.9384], ["O", 0.6283, 0.3271, 0.7138], ["O", 0.8852, 0.454, 0.6464], ["Nb", 0.7291, 0.458, 0.798], ["O", 0.361, 0.8241, 0.9146], ["O", 0.6724, 0.3429, 0.5987], ["O", 0.0791, 0.0084, 0.7001], ["O", 0.9803, 0.9924, 0.5985], ["N", 0.3225, 0.1644, 0.6005], ["Dy", 0.6323, 0.5217, 0.6981], ["O", 0.1753, 0.8564, 0.5973], ["O", 0.1703, 0.674, 0.7636], ["O", 0.3685, 0.3752, 0.7024], ["O", 0.5065, 0.6601, 0.9157], ["Nb", 0.0508, 0.8213, 0.6875], ["Nb", 0.0259, 0.5, 0.7828], ["O", 0.6398, 0.5789, 0.8019], ["Nb", 0.3173, 0.1732, 0.7832], ["O", 0.2816, 0.1739, 0.6512], ["O", 0.6124, 0.079, 0.7482], ["O", 0.6499, 0.8133, 0.9661], ["O", 0.869, 0.675, 0.69], ["O", 0.1615, 0.3236, 0.9671], ["Dy", 0.0313, 0.3764, 0.6286], ["O", 0.4901, 0.4885, 0.5987], ["N", 0.0139, 0.6894, 0.9173], ["N", 0.8372, 0.7019, 0.9641], ["O", 0.0863, 0.2477, 0.7085], ["Nb", 0.851, 0.0488, 0.8981], ["O", 0.8598, 0.1738, 0.5991], ["O", 0.9589, 0.8919, 0.7579], ["O", 0.7931, 0.1416, 0.8078], ["O", 0.1614, 0.5134, 0.9155], ["O", 0.5179, 0.507, 0.9665], ["Nb", 0.2414, 0.7242, 0.7216], ["O", 0.0367, 0.4304, 0.8178], ["Nb", 0.6454, 0.8506, 0.6738], ["O", 0.3577, 0.7001, 0.5981], ["O", 0.0144, 0.1766, 0.9178], ["Nb", 0.0716, 0.8056, 0.7704], ["Nb", 0.9935, 0.5167, 0.9286], ["O", 0.818, 0.1825, 0.9672], ["Nb", 0.8557, 0.2666, 0.8335], ["N", 0.2216, 0.5446, 0.7141], ["Dy", 0.3329, 0.986, 0.9367], ["Nb", 0.7658, 0.4912, 0.6258], ["Nb", 0.2276, 0.4022, 0.7348], ["Nb", 0.6485, 0.2641, 0.7474], ["O", 0.0009, 0.5009, 0.5972], ["N", 0.5411, 0.2925, 0.776], ["O", 0.8301, 0.6517, 0.5997], ["Nb", 0.9867, 0.831, 0.937], ["O", 0.4314, 0.8436, 0.7279], ["O", 0.983, 0.1583, 0.6476], ["O", 0.1575, 0.8425, 0.9661], ["O", 0.5016, 0.004, 0.5951], ["O", 0.6346, 0.8184, 0.7659], ["Nb", 0.1742, 0.1943, 0.941], ["Nb", 0.6486, 0.9251, 0.7315], ["O", 0.6613, 0.8553, 0.5982], ["O", 0.6525, 0.5159, 0.9221], ["Nb", 0.8543, 0.013, 0.625], ["O", 0.2918, 0.2432, 0.8131], ["N", 0.9404, 0.627, 0.7927], ["Nb", 0.3272, 0.3418, 0.6192], ["N", 0.1809, 0.3382, 0.5984], ["N", 0.8327, 0.8435, 0.9162], ["O", 0.1916, 0.7602, 0.6853], ["O", 0.0916, 0.3918, 0.7613], ["Nb", 0.2156, 0.2657, 0.6774], ["O", 0.6733, 0.0102, 0.6945], ["Nb", 0.595, 0.6277, 0.7669], ["O", 0.671, 0.9997, 0.6389], ["O", 0.8254, 0.347, 0.9182], ["N", 0.3348, 0.1868, 0.9643], ["Nb", 0.4861, 0.8623, 0.6216]]}, "structure_after_r2scan": {"lattice_angstrom": [[9.228, 5.328, 0.0], [-9.228, 5.328, 0.0], [0.0, 0.0, 48.595]], "sites_fractional": [["Si", 0.0035, 0.4993, 0.5641], ["Si", 0.167, 0.8324, 0.5628], ["Si", 0.9964, 0.9959, 0.5641], ["Si", 0.1678, 0.3315, 0.5636], ["Si", 0.3362, 0.6701, 0.5634], ["Si", 0.3309, 0.1617, 0.565], ["Si", 0.4976, 0.4967, 0.5643], ["Si", 0.6651, 0.8343, 0.5638], ["Si", 0.5017, 0.0004, 0.5617], ["Si", 0.6661, 0.3308, 0.5632], ["Si", 0.8304, 0.659, 0.5661], ["Si", 0.8381, 0.1672, 0.565], ["C", 0.1681, 0.667, 0.5509], ["C", 0.3333, 0.9993, 0.5504], ["C", 0.1648, 0.1623, 0.5514], ["C", 0.334, 0.5009, 0.5513], ["C", 0.5012, 0.8334, 0.5497], ["C", 0.4982, 0.3303, 0.5514], ["C", 0.6663, 0.6652, 0.5527], ["C", 0.833, 0.9992, 0.5511], ["C", 0.6708, 0.1673, 0.5512], ["C", 0.8339, 0.4979, 0.5514], ["C", 0.9965, 0.8286, 0.5521], ["C", 0.0015, 0.3321, 0.551], ["Si", 0.167, 0.6667, 0.5121], ["Si", 0.3331, 0.0002, 0.5119], ["Si", 0.1661, 0.1656, 0.5124], ["Si", 0.3334, 0.5003, 0.5123], ["Si", 0.5002, 0.833, 0.5116], ["Si", 0.4992, 0.3324, 0.5124], ["Si", 0.6666, 0.6663, 0.5129], ["Si", 0.8333, 0.0002, 0.5123], ["Si", 0.6682, 0.1671, 0.5122], ["Si", 0.8334, 0.4999, 0.5125], ["Si", 0.9986, 0.8319, 0.5126], ["Si", 0.9999, 0.3326, 0.5123], ["C", 0.1667, 0.5, 0.4993], ["C", 0.3333, 0.8333, 0.4993], ["C", 0.1667, 1.0, 0.4993], ["C", 0.3333, 0.3333, 0.4993], ["C", 0.5, 0.6667, 0.4993], ["C", 0.5, 0.1667, 0.4993], ["C", 0.6667, 0.5, 0.4993], ["C", 0.8333, 0.8333, 0.4993], ["C", 0.6667, 1.0, 0.4993], ["C", 0.8333, 0.3333, 0.4993], ["C", 0.0, 0.6667, 0.4993], ["C", 0.0, 0.1667, 0.4993], ["Si", 0.1667, 0.5, 0.4603], ["Si", 0.3333, 0.8333, 0.4603], ["Si", 0.1667, 1.0, 0.4603], ["Si", 0.3333, 0.3333, 0.4603], ["Si", 0.5, 0.6667, 0.4603], ["Si", 0.5, 0.1667, 0.4603], ["Si", 0.6667, 0.5, 0.4603], ["Si", 0.8333, 0.8333, 0.4603], ["Si", 0.6667, 1.0, 0.4603], ["Si", 0.8333, 0.3333, 0.4603], ["Si", 0.0, 0.6667, 0.4603], ["Si", 0.0, 0.1667, 0.4603], ["C", 0.1667, 0.6667, 0.4473], ["C", 0.3333, 0.0, 0.4473], ["C", 0.1667, 0.1667, 0.4473], ["C", 0.3333, 0.5, 0.4473], ["C", 0.5, 0.8333, 0.4473], ["C", 0.5, 0.3333, 0.4473], ["C", 0.6667, 0.6667, 0.4473], ["C", 0.8333, 0.0, 0.4473], ["C", 0.6667, 0.1667, 0.4473], ["C", 0.8333, 0.5, 0.4473], ["C", 0.0, 0.8333, 0.4473], ["C", 0.0, 0.3333, 0.4473], ["Si", 0.1667, 0.6667, 0.4085], ["Si", 0.3333, 0.0, 0.4085], ["Si", 0.1667, 0.1667, 0.4085], ["Si", 0.3333, 0.5, 0.4085], ["Si", 0.5, 0.8333, 0.4085], ["Si", 0.5, 0.3333, 0.4085], ["Si", 0.6667, 0.6667, 0.4085], ["Si", 0.8333, 0.0, 0.4085], ["Si", 0.6667, 0.1667, 0.4085], ["Si", 0.8333, 0.5, 0.4085], ["Si", 0.0, 0.8333, 0.4085], ["Si", 0.0, 0.3333, 0.4085], ["C", 1.0, 0.5, 0.3957], ["C", 0.1667, 0.8333, 0.3957], ["C", 0.0, 0.0, 0.3957], ["C", 0.1667, 0.3333, 0.3957], ["C", 0.3333, 0.6667, 0.3957], ["C", 0.3333, 0.1667, 0.3957], ["C", 0.5, 0.5, 0.3957], ["C", 0.6667, 0.8333, 0.3957], ["C", 0.5, 1.0, 0.3957], ["C", 0.6667, 0.3333, 0.3957], ["C", 0.8333, 0.6667, 0.3957], ["C", 0.8333, 0.1667, 0.3957], ["Si", 1.0, 0.5, 0.3567], ["Si", 0.1667, 0.8333, 0.3567], ["Si", 0.0, 0.0, 0.3567], ["Si", 0.1667, 0.3333, 0.3567], ["Si", 0.3333, 0.6667, 0.3567], ["Si", 0.3333, 0.1667, 0.3567], ["Si", 0.5, 0.5, 0.3567], ["Si", 0.6667, 0.8333, 0.3567], ["Si", 0.5, 1.0, 0.3567], ["Si", 0.6667, 0.3333, 0.3567], ["Si", 0.8333, 0.6667, 0.3567], ["Si", 0.8333, 0.1667, 0.3567], ["C", 0.1667, 0.6667, 0.3437], ["C", 0.3333, 0.0, 0.3437], ["C", 0.1667, 0.1667, 0.3437], ["C", 0.3333, 0.5, 0.3437], ["C", 0.5, 0.8333, 0.3437], ["C", 0.5, 0.3333, 0.3437], ["C", 0.6667, 0.6667, 0.3437], ["C", 0.8333, 0.0, 0.3437], ["C", 0.6667, 0.1667, 0.3437], ["C", 0.8333, 0.5, 0.3437], ["C", 0.0, 0.8333, 0.3437], ["C", 0.0, 0.3333, 0.3437], ["H", 0.1667, 0.6667, 0.3217], ["H", 0.3333, 0.0, 0.3217], ["H", 0.1667, 0.1667, 0.3217], ["H", 0.3333, 0.5, 0.3217], ["H", 0.5, 0.8333, 0.3217], ["H", 0.5, 0.3333, 0.3217], ["H", 0.6667, 0.6667, 0.3217], ["H", 0.8333, 0.0, 0.3217], ["H", 0.6667, 0.1667, 0.3217], ["H", 0.8333, 0.5, 0.3217], ["H", 0.0, 0.8333, 0.3217], ["H", 0.0, 0.3333, 0.3217], ["Si", 0.9999, 0.502, 0.0007], ["Si", 0.1644, 0.8357, 0.0001], ["Si", 0.0018, 0.0027, 0.9998], ["Si", 0.1651, 0.3325, 0.0005], ["Si", 0.3328, 0.6686, 0.0003], ["Si", 0.333, 0.1698, 0.9995], ["Si", 0.5025, 0.5016, 0.0002], ["Si", 0.6634, 0.831, 0.9995], ["Si", 0.5028, 0.0042, 0.9999], ["Si", 0.6653, 0.334, 0.0003], ["Si", 0.8333, 0.6724, 0.9996], ["Si", 0.8314, 0.1694, 0.0003], ["C", 0.1666, 0.669, 0.0127], ["C", 0.3337, 0.0017, 0.0122], ["C", 0.1666, 0.1679, 0.0134], ["C", 0.3335, 0.5012, 0.0121], ["C", 0.4994, 0.8353, 0.0125], ["C", 0.5, 0.3347, 0.0131], ["C", 0.6663, 0.6679, 0.0134], ["C", 0.8322, 0.0007, 0.0116], ["C", 0.6664, 0.169, 0.0136], ["C", 0.8328, 0.5027, 0.0121], ["C", 0.9999, 0.8359, 0.0132], ["C", 0.9999, 0.3351, 0.0129], ["Si", 0.1667, 0.6672, 0.0518], ["Si", 0.3334, 0.0004, 0.0514], ["Si", 0.1667, 0.1666, 0.0519], ["Si", 0.3335, 0.5001, 0.0516], ["Si", 0.4999, 0.8337, 0.0516], ["Si", 0.4998, 0.3333, 0.0518], ["Si", 0.6668, 0.6668, 0.0519], ["Si", 0.833, 0.9998, 0.0513], ["Si", 0.6663, 0.1669, 0.052], ["Si", 0.8329, 0.5005, 0.0515], ["Si", 0.9998, 0.8338, 0.0518], ["Si", 0.9999, 0.3334, 0.0518], ["C", 0.1667, 0.5, 0.0647], ["C", 0.3333, 0.8333, 0.0647], ["C", 0.1667, 1.0, 0.0647], ["C", 0.3333, 0.3333, 0.0647], ["C", 0.5, 0.6667, 0.0647], ["C", 0.5, 0.1667, 0.0647], ["C", 0.6667, 0.5, 0.0647], ["C", 0.8333, 0.8333, 0.0647], ["C", 0.6667, 1.0, 0.0647], ["C", 0.8333, 0.3333, 0.0647], ["C", 0.0, 0.6667, 0.0647], ["C", 0.0, 0.1667, 0.0647], ["Si", 0.1667, 0.5, 0.1036], ["Si", 0.3333, 0.8333, 0.1036], ["Si", 0.1667, 1.0, 0.1036], ["Si", 0.3333, 0.3333, 0.1036], ["Si", 0.5, 0.6667, 0.1036], ["Si", 0.5, 0.1667, 0.1036], ["Si", 0.6667, 0.5, 0.1036], ["Si", 0.8333, 0.8333, 0.1036], ["Si", 0.6667, 1.0, 0.1036], ["Si", 0.8333, 0.3333, 0.1036], ["Si", 0.0, 0.6667, 0.1036], ["Si", 0.0, 0.1667, 0.1036], ["C", 0.1667, 0.6667, 0.1166], ["C", 0.3333, 0.0, 0.1166], ["C", 0.1667, 0.1667, 0.1166], ["C", 0.3333, 0.5, 0.1166], ["C", 0.5, 0.8333, 0.1166], ["C", 0.5, 0.3333, 0.1166], ["C", 0.6667, 0.6667, 0.1166], ["C", 0.8333, 0.0, 0.1166], ["C", 0.6667, 0.1667, 0.1166], ["C", 0.8333, 0.5, 0.1166], ["C", 0.0, 0.8333, 0.1166], ["C", 0.0, 0.3333, 0.1166], ["Si", 0.1667, 0.6667, 0.1555], ["Si", 0.3333, 0.0, 0.1555], ["Si", 0.1667, 0.1667, 0.1555], ["Si", 0.3333, 0.5, 0.1555], ["Si", 0.5, 0.8333, 0.1555], ["Si", 0.5, 0.3333, 0.1555], ["Si", 0.6667, 0.6667, 0.1555], ["Si", 0.8333, 0.0, 0.1555], ["Si", 0.6667, 0.1667, 0.1555], ["Si", 0.8333, 0.5, 0.1555], ["Si", 0.0, 0.8333, 0.1555], ["Si", 0.0, 0.3333, 0.1555], ["C", 1.0, 0.5, 0.1683], ["C", 0.1667, 0.8333, 0.1683], ["C", 0.0, 0.0, 0.1683], ["C", 0.1667, 0.3333, 0.1683], ["C", 0.3333, 0.6667, 0.1683], ["C", 0.3333, 0.1667, 0.1683], ["C", 0.5, 0.5, 0.1683], ["C", 0.6667, 0.8333, 0.1683], ["C", 0.5, 1.0, 0.1683], ["C", 0.6667, 0.3333, 0.1683], ["C", 0.8333, 0.6667, 0.1683], ["C", 0.8333, 0.1667, 0.1683], ["Si", 1.0, 0.5, 0.2073], ["Si", 0.1667, 0.8333, 0.2073], ["Si", 0.0, 0.0, 0.2073], ["Si", 0.1667, 0.3333, 0.2073], ["Si", 0.3333, 0.6667, 0.2073], ["Si", 0.3333, 0.1667, 0.2073], ["Si", 0.5, 0.5, 0.2073], ["Si", 0.6667, 0.8333, 0.2073], ["Si", 0.5, 1.0, 0.2073], ["Si", 0.6667, 0.3333, 0.2073], ["Si", 0.8333, 0.6667, 0.2073], ["Si", 0.8333, 0.1667, 0.2073], ["C", 0.1667, 0.6667, 0.2202], ["C", 0.3333, 0.0, 0.2202], ["C", 0.1667, 0.1667, 0.2202], ["C", 0.3333, 0.5, 0.2202], ["C", 0.5, 0.8333, 0.2202], ["C", 0.5, 0.3333, 0.2202], ["C", 0.6667, 0.6667, 0.2202], ["C", 0.8333, 0.0, 0.2202], ["C", 0.6667, 0.1667, 0.2202], ["C", 0.8333, 0.5, 0.2202], ["C", 0.0, 0.8333, 0.2202], ["C", 0.0, 0.3333, 0.2202], ["H", 0.1667, 0.6667, 0.2423], ["H", 0.3333, 0.0, 0.2423], ["H", 0.1667, 0.1667, 0.2423], ["H", 0.3333, 0.5, 0.2423], ["H", 0.5, 0.8333, 0.2423], ["H", 0.5, 0.3333, 0.2423], ["H", 0.6667, 0.6667, 0.2423], ["H", 0.8333, 0.0, 0.2423], ["H", 0.6667, 0.1667, 0.2423], ["H", 0.8333, 0.5, 0.2423], ["H", 0.0, 0.8333, 0.2423], ["H", 0.0, 0.3333, 0.2423], ["O", 0.0189, 0.0103, 0.9661], ["O", 0.1517, 0.0055, 0.9225], ["Nb", 0.6834, 0.1748, 0.9392], ["O", 0.3474, 0.4029, 0.7598], ["N", 0.1549, 0.0905, 0.752], ["O", 0.6403, 0.4875, 0.7414], ["O", 0.5145, 0.0176, 0.9659], ["O", 0.003, 0.5051, 0.9668], ["Nb", 0.5019, 0.3333, 0.9381], ["O", 0.3694, 0.9267, 0.6408], ["O", 0.4637, 0.7132, 0.6491], ["N", 0.5249, 0.1858, 0.9211], ["N", 0.838, 0.0697, 0.8657], ["Nb", 0.236, 0.9724, 0.6265], ["O", 0.3323, 0.319, 0.92], ["O", 0.5689, 0.4176, 0.6478], ["O", 0.8029, 0.841, 0.6486], ["O", 0.685, 0.0266, 0.9179], ["N", 0.2402, 0.3889, 0.6525], ["O", 0.0767, 0.8384, 0.6496], ["O", 0.3295, 0.669, 0.9662], ["O", 0.7824, 0.2749, 0.7637], ["O", 0.6571, 0.325, 0.9662], ["Nb", 0.9772, 0.9556, 0.7334], ["Nb", 0.3469, 0.6581, 0.9279], ["N", 0.6037, 0.6803, 0.702], ["O", 0.0444, 0.6723, 0.7231], ["N", 0.7062, 0.259, 0.8249], ["O", 0.7984, 0.9467, 0.7383], ["N", 0.1884, 0.8461, 0.7795], ["Nb", 0.6748, 0.6831, 0.9396], ["O", 0.5961, 0.2478, 0.7102], ["O", 0.85, 0.4155, 0.6429], ["Nb", 0.6883, 0.3516, 0.7951], ["O", 0.3586, 0.817, 0.9137], ["O", 0.6641, 0.3293, 0.5973], ["O", 0.0148, 0.8785, 0.7015], ["O", 0.9771, 0.9852, 0.5983], ["N", 0.3192, 0.1522, 0.601], ["Dy", 0.5834, 0.4387, 0.695], ["O", 0.1732, 0.8458, 0.5966], ["O", 0.1223, 0.5554, 0.7584], ["O", 0.3305, 0.2981, 0.7026], ["O", 0.5087, 0.6577, 0.916], ["Nb", 0.0073, 0.72, 0.682], ["Nb", 0.9841, 0.3898, 0.7791], ["O", 0.6016, 0.4734, 0.8009], ["Nb", 0.278, 0.059, 0.7796], ["O", 0.2454, 0.1391, 0.6504], ["O", 0.5503, 0.9747, 0.742], ["O", 0.6475, 0.808, 0.9661], ["O", 0.8172, 0.5901, 0.678], ["O", 0.1593, 0.3179, 0.9667], ["Dy", 0.0294, 0.3719, 0.6285], ["O", 0.4855, 0.4788, 0.5983], ["N", 0.013, 0.6796, 0.9177], ["N", 0.837, 0.6954, 0.9642], ["O", 0.0438, 0.1363, 0.7075], ["Nb", 0.8406, 0.0176, 0.901], ["O", 0.8573, 0.1671, 0.5991], ["O", 0.9158, 0.7812, 0.7546], ["O", 0.773, 0.0403, 0.8059], ["O", 0.1635, 0.5074, 0.9156], ["O", 0.5179, 0.5038, 0.9664], ["Nb", 0.1865, 0.6, 0.7149], ["O", 0.0062, 0.333, 0.8147], ["Nb", 0.6339, 0.7985, 0.6703], ["O", 0.3568, 0.6975, 0.5971], ["O", 0.0118, 0.1633, 0.9166], ["Nb", 0.0273, 0.6927, 0.7646], ["Nb", 0.994, 0.5056, 0.9286], ["O", 0.8187, 0.1788, 0.967], ["Nb", 0.8294, 0.169, 0.831], ["N", 0.1594, 0.4169, 0.7107], ["Dy", 0.3338, 0.9792, 0.9367], ["Nb", 0.733, 0.4663, 0.6256], ["Nb", 0.1862, 0.2889, 0.7351], ["Nb", 0.6058, 0.1661, 0.7426], ["O", 0.0158, 0.4995, 0.5968], ["N", 0.4982, 0.1916, 0.7716], ["O", 0.8162, 0.6316, 0.6001], ["Nb", 0.9895, 0.8213, 0.9375], ["O", 0.3784, 0.7211, 0.722], ["O", 0.9758, 0.1462, 0.6486], ["O", 0.1569, 0.8394, 0.9662], ["O", 0.5043, 0.9997, 0.595], ["O", 0.5749, 0.7087, 0.7629], ["Nb", 0.1698, 0.1867, 0.9408], ["Nb", 0.5951, 0.8201, 0.7287], ["O", 0.6608, 0.852, 0.5976], ["O", 0.6505, 0.5079, 0.9225], ["Nb", 0.8487, 0.0024, 0.6246], ["O", 0.2481, 0.1106, 0.8111], ["N", 0.8971, 0.5171, 0.7882], ["Nb", 0.3272, 0.3305, 0.6201], ["N", 0.1831, 0.3304, 0.5989], ["N", 0.8315, 0.8297, 0.9168], ["O", 0.1327, 0.6365, 0.6786], ["O", 0.0327, 0.2689, 0.7585], ["Nb", 0.1767, 0.229, 0.6749], ["O", 0.6403, 0.9363, 0.6939], ["Nb", 0.5443, 0.5231, 0.7675], ["O", 0.6664, 0.9809, 0.64], ["O", 0.8272, 0.3353, 0.9177], ["N", 0.3345, 0.1815, 0.964], ["Nb", 0.4842, 0.8556, 0.621]]}, "definitions": "The barrier for holes is the channel's valence edge less the insulator's, and that for electrons is the insulator's conduction edge less the channel's. By our own rule, the glass's valence edge passes over one filled level for every 20 anions, which in oxides usually puts it 0.2 to 0.7 eV under the highest, and with nitrogen can put it further. Its conduction edge passes over up to as many empty levels that are spread over fewer than ten atoms.", "run_times": ["r²SCAN and HSE06 on the channel's crystal in our DFT code (8 atoms): 8 s on 16 vCPUs (Intel Xeon).", "melt, quench and vibrations of the glass with PET-MAD, 6 runs (102 atoms): 1,479 to 1,631 s each on 4 vCPUs (AMD EPYC).", "r²SCAN relaxation of the glass in our DFT code, 6 runs (102 atoms): 227 to 1,073 s each on 16 vCPUs (AMD EPYC, Intel Xeon).", "levels of the glass in our DFT code, once with HSE06 and twice with dielectric-dependent PBE0, 6 runs (102 atoms): 293 to 530 s each on 16 vCPUs (AMD EPYC, Intel Xeon).", "melt and quench of the insulator on the channel with PET-MAD, 10 runs (274 atoms): 668 to 3,452 s each on 16 vCPUs (AMD EPYC, Intel Xeon).", "r²SCAN relaxation of the stack in our DFT code, 10 runs (370 atoms): 207 to 444 s each on 16 vCPUs (AMD EPYC, Intel Xeon)."]}